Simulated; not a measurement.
{"formula": "MgPTe3", "space_group": "R-3", "property": "band gap", "method": {"name": "HSE06, without phonons or spin–orbit coupling, but for the values that name the coupling", "program": "dft", "known_error": "In our tests on 150 semiconductors to which it gave 1 to 4 eV, HSE06 missed the measured gap by 0.3 eV on average, and was up to about 1 eV too narrow in ionic ones."}, "notes": ["HSE06's band edges were sought on its k-mesh, at points where the ground state's bands lie at or near their edges, and where its own levels pointed to a narrower gap. So a place that symmetry doesn't fix is usually taken from those bands, and is only rough.", "The change that spin–orbit coupling makes to the gap is from HSE06 made self-consistent with it.", "In our tests on 16 gaps under 4 eV, HSE06 with the coupling was 0.2 eV narrower than measured on average, and it can be 1 eV narrower in an ionic crystal.", "Coordinates of k are in the reciprocal axes of the conventional cell."], "structure": {"cell": {"a": 6.971, "c": 21.363}, "sites": [["Mg", "6c", 0, 0, 0.1707], ["P", "6c", 0, 0, 0.4473], ["Te", "18f", 0.0044, 0.3248, 0.0805]], "relaxed_in": "r²SCAN+rVV10", "starting_structure": "a calculated one from the Alexandria database"}, "values": {"band_gap_eV": 1.79, "gap_type": "direct", "valence_top_at": "near k = (0.33, 0.33, 0.5)", "conduction_bottom_at": "near k = (0.33, 0.33, 0.5)", "least_direct_gap_eV": 1.79, "band_gap_with_spin_orbit_eV": 1.69, "gap_type_with_spin_orbit": "indirect", "least_direct_gap_with_spin_orbit_eV": 1.75}, "ground_state": {"method": "r²SCAN+rVV10", "program": "dft", "energy_above_hull_meV_per_atom": 47, "band_gap_eV": 1.38, "band_gap_with_spin_orbit_eV": 1.32, "magnetic_order": "none"}, "run_times": {"this_property": ["HSE06 single point with band energies, 2 runs (10 atoms, bands at 3 k-points): 17 s (16 k-points) and 40 s (4×4×4 k-mesh) on 16 vCPUs (AMD EPYC).", "HSE06+SOC single point with band energies (10 atoms, 16 k-points, bands at 3 k-points): 2.0 min on 16 vCPUs (AMD EPYC).", "Together these used 47 vCPU-minutes."]}}